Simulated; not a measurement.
{"material": "amorphous Ti₀.₈Hf₀.₂O₂ on monolayer MoS₂", "family": "amorphous insulators on monolayer channels", "design": {"channel": "MoS2", "host": "Ti", "guest": "Hf", "share": 0.2, "nitrogen": 0}, "what": "one periodic stack of amorphous Ti₀.₈Hf₀.₂O₂ and monolayer MoS₂, with two interfaces", "formula": "Hf8Mo12Ti32H8O84S24", "method": "A stack is periodic, with one perfect trigonal prismatic sheet of 12 formula units between the two faces of a film of the insulator. The film was melted and quenched alone by the learned potential PET-MAD, with every mass set to 25 u, and four hydrogens on each face, which extra anions balance (two H₂O in an oxide). Restraints kept it within 21 Å, the anions apart, and each hydrogen on an anion near its face. That potential, with D3's dispersion, laid the sheet on the film and set the stack's height. Then r²SCAN+rVV10 relaxed its atoms for up to about eight steps at Γ, and r²SCAN at one other k-point lined up the sheet and the film's middle by the potentials at their atoms. The insulator's edges are medians over 6 cells of the glass alone, which PET-MAD quenched and r²SCAN relaxed. They are from PBE0 with 1/ε∞ of exact exchange, in one snapshot of PET-MAD's zero-point and 300 K vibrations. The sheet is cut from the 2H crystal, as r²SCAN+rVV10 relaxes that. Its edges are the free sheet's in HSE06, each moved as spin–orbit coupling moves r²SCAN's. The code is our DFT code, but for the crystal, the spin–orbit shifts and the glass's ε∞, which are VASP's.", "check_against_measurements": {"summary": "This method failed its check, against 20 barriers for holes by photoemission on MoS₂ and WS₂ of one or more layers. A change of insulator was 1.31 eV off (root mean square), where 0.5 was allowed and predicting no change gives 1.28. The values were 1.0 eV off, and the worst, one each of TiO₂ and ZnO, 2.5 eV. Three changes of channel on silica were 0.95 eV off, against 0.57. Six conduction edges by internal photoemission were from 0.4 eV too low to 1.4 eV too high. These figures are from before hydrogen was tethered to the anions in the melt. The channel's gap, which the barrier for electrons subtracts, is unchecked, as are the density, the permittivity and the bonds.", "properties": {}}, "caveats": ["The barriers rest on the dipoles of the film's faces, which the potential and the assumed amount of hydrogen set, and the standard errors leave that out. The potential feels no long-range field, and nothing keeps a film unpolarised. So a stack's barriers are for the film's middle, between faces whose own can differ by 2 eV. An insulator that is grown on a sheet may meet it quite differently, and its screening of the sheet's gap isn't included.", "A stack has a gap if r²SCAN gives it over 0.3 eV at its one k-point. The others are averaged in, and the mean is unsound if they are the majority.", "By our own rule, a cell is partly crystallised if its cations' strongest Bragg peak is over half a perfect crystal's. Glassy ones have 0.15 to 0.4 of it, and some lie between.", "The hybrid's gaps of these glasses can miss those of real films by about 2 eV either way. Silica's is 9.9 eV against a measured 8.9 (Afanas'ev and Stesmans, 2000).", "The quick quench leaves defects in some films, such as molecules of water, or silicon with under four anions."], "against_photoemission": "This very pair wasn't compared. In the check's TiO₂ on monolayer MoS₂, the barrier for holes is within 0.1 eV of one group's measured value. In the check's TiO₂ on multilayer MoS₂, the barrier for holes is 2.49 eV above one group's measured value. Those two groups' measurements conflict by about 2.5 eV, once the calculated change with thickness is allowed for. This design may miss by another amount.", "this_stack": {"electron_barrier_ev": 0.407, "hole_barrier_ev": 2.311, "r2scan_gap_at_one_k_point_ev": 1.599}, "mean_of_all_stacks": {"electron_barrier_ev": 0.654, "hole_barrier_ev": 2.063, "percent_with_a_gap": 100.0}, "partly_crystallised": false, "strongest_bragg_peak_of_the_cations": 0.315, "closest_pair_across_without_hydrogen": {"atoms": "S–O", "angstrom": 2.82}, "hydrogens_on_no_anion": 0, "oxygens_with_two_or_more_hydrogens": 1, "quench_ps": 14.4, "structure_from_learned_potential": {"lattice_angstrom": [[11.0, 0.0, 0.0], [-5.5, 9.526, 0.0], [0.0, 0.0, 23.971]], "sites_fractional": [["Mo", 0.1808, 0.6757, 0.0682], ["S", 0.8489, 0.3428, 0.0025], ["S", 0.8479, 0.3438, 0.1323], ["Mo", 0.3476, 0.0096, 0.0679], ["S", 0.0151, 0.6757, 0.0028], ["S", 0.014, 0.6758, 0.1325], ["Mo", 0.1809, 0.1756, 0.0681], ["S", 0.8486, 0.8425, 0.0028], ["S", 0.8495, 0.8418, 0.1322], ["Mo", 0.347, 0.5084, 0.0681], ["S", 0.0148, 0.1763, 0.0032], ["S", 0.0144, 0.1762, 0.1331], ["Mo", 0.5146, 0.8433, 0.068], ["S", 0.1796, 0.5086, 0.0037], ["S", 0.1809, 0.5095, 0.1332], ["Mo", 0.5143, 0.3423, 0.0681], ["S", 0.1813, 0.01, 0.003], ["S", 0.1808, 0.009, 0.1327], ["Mo", 0.6824, 0.6753, 0.0679], ["S", 0.3473, 0.342, 0.0033], ["S", 0.3479, 0.3424, 0.1328], ["Mo", 0.8487, 0.0093, 0.068], ["S", 0.5157, 0.6768, 0.0039], ["S", 0.515, 0.6761, 0.1325], ["Mo", 0.6815, 0.1772, 0.0674], ["S", 0.3478, 0.8424, 0.0031], ["S", 0.348, 0.8431, 0.133], ["Mo", 0.8479, 0.5089, 0.0674], ["S", 0.5139, 0.1765, 0.0029], ["S", 0.5148, 0.1764, 0.133], ["Mo", 0.0153, 0.8425, 0.0675], ["S", 0.6806, 0.5083, 0.0029], ["S", 0.6817, 0.5089, 0.1327], ["Mo", 0.0141, 0.3425, 0.0682], ["S", 0.6824, 0.0095, 0.0036], ["S", 0.6808, 0.0113, 0.1317], ["Ti", 0.9327, 0.1678, 0.5364], ["O", 0.9724, 0.577, 0.5338], ["O", 0.3708, 0.4329, 0.327], ["O", 0.5712, 0.7333, 0.5913], ["O", 0.475, 0.1091, 0.7076], ["O", 0.2194, 0.8862, 0.3879], ["O", 0.3331, 0.0132, 0.5775], ["Hf", 0.4033, 0.5759, 0.5495], ["Hf", 0.764, 0.5985, 0.7667], ["O", 0.8157, 0.2429, 0.8306], ["Ti", 0.3489, 0.9861, 0.3254], ["Ti", 0.5866, 0.8286, 0.7502], ["Ti", 0.1166, 0.8389, 0.4535], ["O", 0.5244, 0.6013, 0.4813], ["O", 0.3464, 0.7009, 0.4019], ["O", 0.8197, 0.7316, 0.8336], ["O", 0.2722, 0.1961, 0.7127], ["O", 0.1013, 0.3553, 0.4024], ["O", 0.1049, 0.1975, 0.5107], ["Ti", 0.2383, 0.1114, 0.5469], ["Ti", 0.5382, 0.8009, 0.4361], ["O", 0.4842, 0.2605, 0.6291], ["O", 0.0066, 0.2809, 0.2911], ["O", 0.2361, 0.501, 0.4951], ["Ti", 0.0842, 0.6776, 0.7232], ["O", 0.6782, 0.7143, 0.7376], ["O", 0.7982, 0.2661, 0.709], ["O", 0.8033, 0.9873, 0.8871], ["Ti", 0.3932, 0.0022, 0.7813], ["O", 0.8065, 0.183, 0.3644], ["O", 0.5235, 0.0364, 0.3027], ["O", 0.9927, 0.3537, 0.5672], ["Ti", 0.1236, 0.7015, 0.3415], ["O", 0.3915, 0.1581, 0.8067], ["O", 0.3304, 0.1342, 0.3125], ["O", 0.8294, 0.9746, 0.5463], ["O", 0.7687, 0.9179, 0.337], ["O", 0.15, 0.5475, 0.3279], ["Ti", 0.3538, 0.3296, 0.6453], ["Ti", 0.7616, 0.5291, 0.3128], ["O", 0.5755, 0.0402, 0.8946], ["O", 0.1233, 0.9226, 0.6423], ["O", 0.4584, 0.7231, 0.8016], ["Ti", 0.1433, 0.2294, 0.4341], ["O", 0.2913, 0.6695, 0.5831], ["O", 0.2343, 0.8255, 0.2879], ["Ti", 0.3808, 0.8696, 0.5649], ["Ti", 0.9617, 0.8797, 0.6743], ["Ti", 0.1154, 0.1679, 0.7563], ["O", 0.7242, 0.532, 0.6803], ["O", 0.5548, 0.682, 0.3756], ["O", 0.5748, 0.2141, 0.3855], ["O", 0.4624, 0.4441, 0.7058], ["Hf", 0.6893, 0.6472, 0.4378], ["O", 0.0585, 0.5966, 0.6541], ["O", 0.0096, 0.2592, 0.7441], ["O", 0.9759, 0.0429, 0.7012], ["Ti", 0.6997, 0.9265, 0.5998], ["O", 0.5605, 0.9881, 0.7834], ["O", 0.9338, 0.5368, 0.7663], ["O", 0.7668, 0.959, 0.7856], ["O", 0.8583, 0.1353, 0.6195], ["O", 0.3229, 0.8852, 0.8433], ["O", 0.6288, 0.3772, 0.765], ["O", 0.0774, 0.6291, 0.4261], ["O", 0.5069, 0.4768, 0.5906], ["O", 0.7003, 0.88, 0.2305], ["O", 0.1, 0.4573, 0.825], ["Ti", 0.3173, 0.9932, 0.6616], ["O", 0.6018, 0.9826, 0.4217], ["O", 0.7098, 0.646, 0.2789], ["O", 0.2052, 0.1894, 0.6078], ["O", 0.6609, 0.5025, 0.3778], ["O", 0.8528, 0.3837, 0.4284], ["O", 0.9101, 0.7204, 0.4468], ["O", 0.7606, 0.1799, 0.2488], ["O", 0.451, 0.6954, 0.282], ["O", 0.9509, 0.667, 0.3278], ["Ti", 0.675, 0.2185, 0.3092], ["O", 0.4688, 0.7002, 0.6906], ["O", 0.0024, 0.0722, 0.4018], ["Ti", 0.8195, 0.0204, 0.3993], ["Ti", 0.2391, 0.6502, 0.4671], ["Ti", 0.9681, 0.3701, 0.3622], ["O", 0.1351, 0.9845, 0.49], ["Ti", 0.6879, 0.1903, 0.4387], ["Hf", 0.5851, 0.3445, 0.5504], ["Ti", 0.8889, 0.5426, 0.4675], ["O", 0.3335, 0.5348, 0.8965], ["O", 0.6251, 0.2176, 0.5024], ["Ti", 0.9469, 0.4698, 0.5953], ["Hf", 0.6497, 0.3131, 0.6864], ["O", 0.8497, 0.4079, 0.3152], ["Ti", 0.7029, 0.0556, 0.8439], ["O", 0.2139, 0.6148, 0.7342], ["O", 0.2309, 0.807, 0.5016], ["O", 0.4333, 0.7688, 0.5015], ["O", 0.8426, 0.1555, 0.4716], ["O", 0.7073, 0.5024, 0.4933], ["Ti", 0.8694, 0.9158, 0.8353], ["Ti", 0.8458, 0.1243, 0.6921], ["O", 0.9528, 0.755, 0.7281], ["Hf", 0.3066, 0.5264, 0.8172], ["Ti", 0.4269, 0.3206, 0.7713], ["Hf", 0.451, 0.3124, 0.3534], ["Ti", 0.3572, 0.5856, 0.3384], ["O", 0.2936, 0.4732, 0.6318], ["Hf", 0.6116, 0.6304, 0.6579], ["O", 0.3502, 0.8505, 0.6463], ["O", 0.3909, 0.2512, 0.519], ["Ti", 0.9463, 0.3684, 0.7842], ["O", 0.7522, 0.3716, 0.6047], ["O", 0.2394, 0.8832, 0.7332], ["O", 0.7337, 0.8511, 0.4446], ["O", 0.5698, 0.9715, 0.5729], ["O", 0.0498, 0.0404, 0.8115], ["Ti", 0.294, 0.6334, 0.6615], ["Ti", 0.6454, 0.768, 0.2932], ["O", 0.6801, 0.9551, 0.683], ["O", 0.2592, 0.3286, 0.7952], ["O", 0.312, 0.2581, 0.4151], ["O", 0.513, 0.4977, 0.8172], ["O", 0.8029, 0.8022, 0.6337], ["O", 0.6085, 0.3452, 0.2892], ["H", 0.0784, 0.354, 0.2686], ["H", 0.9157, 0.2371, 0.2689], ["H", 0.7145, 0.0804, 0.24], ["H", 0.8002, 0.9299, 0.2236], ["H", 0.4742, 0.9903, 0.8876], ["H", 0.5246, 0.483, 0.8561], ["H", 0.4096, 0.6016, 0.9189], ["H", 0.3457, 0.8109, 0.8425]]}, "structure_after_r2scan": {"lattice_angstrom": [[11.0, 0.0, 0.0], [-5.5, 9.526, 0.0], [0.0, 0.0, 23.971]], "sites_fractional": [["Mo", 0.1949, 0.6917, 0.0729], ["S", 0.8625, 0.3592, 0.0065], ["S", 0.8607, 0.3585, 0.1371], ["Mo", 0.3619, 0.025, 0.0722], ["S", 0.0293, 0.6919, 0.007], ["S", 0.0279, 0.6914, 0.1378], ["Mo", 0.1948, 0.1912, 0.0727], ["S", 0.8623, 0.8578, 0.0069], ["S", 0.8624, 0.858, 0.1367], ["Mo", 0.3607, 0.5239, 0.0725], ["S", 0.0287, 0.1919, 0.0071], ["S", 0.0272, 0.1909, 0.1376], ["Mo", 0.528, 0.8585, 0.0717], ["S", 0.1935, 0.5248, 0.008], ["S", 0.1944, 0.5243, 0.138], ["Mo", 0.528, 0.3579, 0.0727], ["S", 0.1952, 0.0253, 0.0072], ["S", 0.1954, 0.0245, 0.1376], ["Mo", 0.6951, 0.6912, 0.0722], ["S", 0.3611, 0.357, 0.0077], ["S", 0.3613, 0.3579, 0.138], ["Mo", 0.8615, 0.0248, 0.0718], ["S", 0.5283, 0.6912, 0.0073], ["S", 0.5277, 0.6912, 0.1369], ["Mo", 0.6949, 0.1926, 0.0712], ["S", 0.3606, 0.8578, 0.007], ["S", 0.3628, 0.8589, 0.1377], ["Mo", 0.862, 0.5253, 0.072], ["S", 0.5274, 0.1921, 0.0067], ["S", 0.5289, 0.1913, 0.1375], ["Mo", 0.029, 0.8582, 0.0722], ["S", 0.6943, 0.5242, 0.0071], ["S", 0.6955, 0.525, 0.1375], ["Mo", 0.0276, 0.358, 0.0725], ["S", 0.6955, 0.0252, 0.0067], ["S", 0.6941, 0.0266, 0.1352], ["Ti", 0.9305, 0.164, 0.5355], ["O", 0.9719, 0.5714, 0.5295], ["O", 0.3685, 0.4315, 0.3241], ["O", 0.5631, 0.7306, 0.5918], ["O", 0.4703, 0.1062, 0.7062], ["O", 0.2154, 0.8809, 0.3835], ["O", 0.3237, 0.0058, 0.5774], ["Hf", 0.4005, 0.5747, 0.5476], ["Hf", 0.7573, 0.5928, 0.767], ["O", 0.8234, 0.2379, 0.8276], ["Ti", 0.3352, 0.9809, 0.32], ["Ti", 0.5818, 0.8232, 0.7504], ["Ti", 0.1128, 0.8352, 0.45], ["O", 0.5228, 0.604, 0.4791], ["O", 0.3427, 0.6951, 0.4013], ["O", 0.8141, 0.7253, 0.8338], ["O", 0.2683, 0.1882, 0.7117], ["O", 0.1028, 0.3605, 0.4002], ["O", 0.103, 0.1933, 0.5094], ["Ti", 0.2347, 0.1076, 0.5445], ["Ti", 0.5339, 0.7958, 0.4357], ["O", 0.4838, 0.2601, 0.6267], ["O", 0.9984, 0.2727, 0.2896], ["O", 0.232, 0.497, 0.494], ["Ti", 0.0734, 0.6744, 0.7199], ["O", 0.6727, 0.7078, 0.737], ["O", 0.7948, 0.2632, 0.7064], ["O", 0.8058, 0.9872, 0.8869], ["Ti", 0.3915, 0.9961, 0.7808], ["O", 0.8004, 0.1769, 0.3638], ["O", 0.5128, 0.0305, 0.3038], ["O", 0.9905, 0.3494, 0.5667], ["Ti", 0.1146, 0.6969, 0.3368], ["O", 0.3871, 0.1499, 0.8066], ["O", 0.323, 0.1342, 0.3104], ["O", 0.8251, 0.9706, 0.5459], ["O", 0.767, 0.9129, 0.3369], ["O", 0.1441, 0.5456, 0.3253], ["Ti", 0.3521, 0.3281, 0.6425], ["Ti", 0.753, 0.5239, 0.3091], ["O", 0.5761, 0.0405, 0.8914], ["O", 0.114, 0.9113, 0.6436], ["O", 0.4514, 0.7123, 0.802], ["Ti", 0.1393, 0.231, 0.4326], ["O", 0.2826, 0.6642, 0.5815], ["O", 0.2203, 0.8212, 0.2822], ["Ti", 0.3741, 0.8641, 0.564], ["Ti", 0.953, 0.874, 0.6746], ["Ti", 0.1134, 0.164, 0.7549], ["O", 0.7217, 0.5291, 0.6801], ["O", 0.5518, 0.68, 0.3736], ["O", 0.5753, 0.2151, 0.3847], ["O", 0.459, 0.4355, 0.7041], ["Hf", 0.6868, 0.6451, 0.435], ["O", 0.0387, 0.5943, 0.6508], ["O", 0.0114, 0.2598, 0.7411], ["O", 0.9707, 0.0387, 0.7009], ["Ti", 0.695, 0.9237, 0.5997], ["O", 0.5584, 0.9801, 0.7812], ["O", 0.9314, 0.5327, 0.7649], ["O", 0.762, 0.9477, 0.7869], ["O", 0.8565, 0.1322, 0.6183], ["O", 0.3195, 0.8743, 0.8407], ["O", 0.6245, 0.3701, 0.7636], ["O", 0.0727, 0.6275, 0.4226], ["O", 0.5067, 0.4757, 0.5879], ["O", 0.6943, 0.8846, 0.2331], ["O", 0.1099, 0.4586, 0.8234], ["Ti", 0.3096, 0.9875, 0.6621], ["O", 0.5994, 0.9793, 0.422], ["O", 0.6993, 0.6419, 0.2774], ["O", 0.2026, 0.1823, 0.6069], ["O", 0.656, 0.499, 0.3751], ["O", 0.8504, 0.379, 0.4267], ["O", 0.9069, 0.7182, 0.4435], ["O", 0.7522, 0.1684, 0.2503], ["O", 0.4427, 0.6945, 0.2818], ["O", 0.9416, 0.6627, 0.3243], ["Ti", 0.6674, 0.2123, 0.3088], ["O", 0.4667, 0.6968, 0.6909], ["O", 0.0017, 0.0722, 0.4005], ["Ti", 0.8168, 0.016, 0.3982], ["Ti", 0.2317, 0.6443, 0.4651], ["Ti", 0.961, 0.363, 0.3601], ["O", 0.134, 0.9815, 0.4866], ["Ti", 0.6831, 0.1847, 0.4375], ["Hf", 0.5834, 0.3437, 0.5482], ["Ti", 0.8848, 0.5384, 0.4641], ["O", 0.3451, 0.5208, 0.9022], ["O", 0.6221, 0.2144, 0.5012], ["Ti", 0.9418, 0.4665, 0.5923], ["Hf", 0.6469, 0.311, 0.6842], ["O", 0.8433, 0.4022, 0.3147], ["Ti", 0.7062, 0.0518, 0.8433], ["O", 0.2043, 0.6139, 0.7276], ["O", 0.2269, 0.8036, 0.4987], ["O", 0.427, 0.7648, 0.5007], ["O", 0.8428, 0.1546, 0.4707], ["O", 0.7039, 0.5009, 0.4906], ["Ti", 0.8696, 0.9104, 0.8363], ["Ti", 0.8439, 0.1239, 0.6908], ["O", 0.9459, 0.7533, 0.7298], ["Hf", 0.3159, 0.5171, 0.8243], ["Ti", 0.424, 0.3103, 0.7699], ["Hf", 0.4451, 0.3102, 0.3515], ["Ti", 0.3487, 0.5807, 0.3368], ["O", 0.2976, 0.4731, 0.6299], ["Hf", 0.6069, 0.6257, 0.657], ["O", 0.345, 0.8449, 0.6461], ["O", 0.3883, 0.2473, 0.5175], ["Ti", 0.9547, 0.3707, 0.7832], ["O", 0.7488, 0.3704, 0.6019], ["O", 0.2361, 0.882, 0.7327], ["O", 0.7304, 0.8485, 0.4437], ["O", 0.5633, 0.9675, 0.5731], ["O", 0.0473, 0.0362, 0.81], ["Ti", 0.2952, 0.6365, 0.6601], ["Ti", 0.6368, 0.7635, 0.2934], ["O", 0.6803, 0.951, 0.6828], ["O", 0.2598, 0.3224, 0.7943], ["O", 0.3091, 0.2602, 0.4141], ["O", 0.5144, 0.4905, 0.8172], ["O", 0.7961, 0.7961, 0.6326], ["O", 0.6027, 0.3396, 0.2873], ["H", 0.0712, 0.3412, 0.2657], ["H", 0.9063, 0.2275, 0.2677], ["H", 0.7105, 0.0681, 0.2422], ["H", 0.7941, 0.9287, 0.2262], ["H", 0.474, 0.9845, 0.8884], ["H", 0.5341, 0.4787, 0.8556], ["H", 0.4128, 0.5853, 0.9287], ["H", 0.3438, 0.8007, 0.8394]]}, "definitions": "The barrier for holes is the channel's valence edge less the insulator's, and that for electrons is the insulator's conduction edge less the channel's. By our own rule, the glass's valence edge passes over one filled level for every 20 anions, which in oxides usually puts it 0.2 to 0.7 eV under the highest, and with nitrogen can put it further. Its conduction edge passes over up to as many empty levels that are spread over fewer than ten atoms.", "run_times": ["r²SCAN and HSE06 on the channel in our DFT code, 2 runs (3 to 12 atoms): 8 to 30 s each on 16 vCPUs (AMD EPYC, Intel Xeon).", "melt, quench and vibrations of the glass with PET-MAD, 6 runs (105 atoms): 1,801 to 2,863 s each on 4 vCPUs (AMD EPYC).", "r²SCAN relaxation of the glass in our DFT code, 6 runs (105 atoms): 238 to 705 s each on 16 vCPUs (AMD EPYC, Intel Xeon).", "levels of the glass in our DFT code, once with HSE06 and twice with dielectric-dependent PBE0, 6 runs (105 atoms): 349 to 1,155 s each on 16 vCPUs (AMD EPYC, Intel Xeon).", "melt and quench of the film with PET-MAD, 16 runs (132 atoms): 1,575 to 3,360 s each on 4 vCPUs (AMD EPYC).", "relaxation of the sheet on the film with PET-MAD and D3, 16 runs (168 atoms): 433 to 799 s each on 4 vCPUs (AMD EPYC).", "r²SCAN+rVV10 relaxation of the stack in our DFT code, 16 runs (168 atoms): 80 to 182 s each on 16 vCPUs (AMD EPYC, Intel Xeon)."]}